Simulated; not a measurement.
{"formula": "CrTaNbO6", "space_group": "P4_2nm", "property": "band gap", "method": {"name": "HSE06, without phonons or spin–orbit coupling", "program": "dft", "known_error": "In our tests on 44 magnetic insulators of 3d metals, HSE06 missed the measured gap, mostly an edge of absorption, by 0.7 eV on average, and was usually too wide."}, "notes": ["Whether the gap is direct is judged in the zone of the magnetic cell, which is twice as large as the crystal's primitive cell and folds its bands.", "Spin–orbit coupling, which is left out, may change this gap.", "An atomic sphere holds only a third to three quarters of a 4d or 5d ion's spin.", "The remaining notes are on the crystal's structure and ground state.", "r²SCAN+U can choose the wrong magnetic order, or give one to a crystal that really has none."], "caution": "Some of these results are doubtful; see the notes after them.", "values": {"band_gap_eV": 1.26, "gap_type": "indirect, but nearly direct", "least_direct_gap_eV": 1.28, "band_gap_with_spin_orbit_eV": null, "sizes_of_the_largest_moments_within_atomic_spheres_μB": {"Cr": 2.51, "Nb": 0.42}}, "structure": {"cell": {"a": 4.692, "c": 9.154}, "sites": [["Cr", "2a", 0, 0, 0], ["Ta", "2a", 0, 0, 0.3391], ["Nb", "2a", 0, 0, 0.6646], ["O", "4c", 0.2031, 0.2031, 0.4954], ["O", "4c", 0.1969, 0.1969, 0.1686], ["O", "4c", 0.1995, 0.1995, 0.8368]], "relaxed_in": "r²SCAN+U (U = 1 eV on Cr)", "starting_structure": "a calculated one from the Alexandria database"}, "ground_state": {"method": "r²SCAN+U", "program": "dft", "energy_above_hull_meV_per_atom": 16, "band_gap_eV": 0.25, "band_gap_with_spin_orbit_eV": 0.24, "magnetic_order": "antiferromagnetic", "kind_of_order_is_decided_in_this_method": false}, "notes_on_the_results": {"notes": ["HSE06 can hold up moments and open a false gap in a compound of a 4d or 5d metal that is really a metal, as many ruthenates and molybdates are.", "HSE06 with spin–orbit coupling isn't set up here for magnets. The change that the coupling makes in r²SCAN+U would leave a gap of 1.25 eV, but what it does to this partly filled shell there needn't hold in HSE06.", "The remaining notes are on the crystal's structure and ground state.", "The ground state's band edges weren't searched for again with spin–orbit coupling, so its gap with that may be too wide."]}, "run_times": {"this_property": ["HSE06 single point with band energies, 2 runs (36 atoms, 32 k-points, bands at 7 k-points, spin-polarised): 87 s each on 32 vCPUs (AMD EPYC)."]}}